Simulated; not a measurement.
{"material": "amorphous Zn₆₆Zr₂₆Sn₈ oxide", "family": "amorphous oxide semiconductors", "design": {"base": "Zn", "second": "Sn", "second_percent": 8, "third": "Zr", "third_percent": 26, "fourth": null, "fourth_percent": 0}, "nominal_atomic_percent": {"O": 57.26, "Sn": 3.42, "Zn": 28.21, "Zr": 11.11}, "method": "One cell of this glass, which learned potentials quenched from the melt and DFT then relaxed. One cell's values scatter about the glass's. Springs kept the hot anions from pairing. So fast a quench leaves more disorder than a real glass has, and the composition may really crystallise or unmix. VASP then calculated the cells in r²SCAN+rVV10 at one k-point, without spin. A cell counts as relaxed if no force is over 0.15 eV/Å. A learned potential proposes how the ions follow a strain or a field, and directions in which it slides are pinned. That can leave one cell's modulus a fifth too high. The moduli are Voigt's averages, an upper bound. Neighbours are counted within 1.32 times the cation's usual distance to its three nearest anions, and their means are over the cations. The mean bond length averages each kind of bond's median. The formation energy is from the elements' crystals and molecules, whose runs had their own cutoff and k-meshes, with no correction. The electrons' responses are plain r²SCAN's. The spectrum is of independent electrons on a finer mesh, with the empty bands raised by HSE06's shift. Tauc's line is fitted where α is 30,000 to 200,000 per cm, and no gap is given where it ends well below the cells' lowest transitions. The index is at 633 nm, from ε∞ in a finite field, with that spectrum's dispersion.", "check_against_measurements": {"summary": "Against measurements on dense films and bulk glasses of oxides and oxynitrides, this method's mean error, and its root-mean-square error in a change, were: density 1% low and 5% (45 cases); Young's modulus 18% low and 21% (29 cases); index 1% high and 3% (34 cases); dielectric constant κ 3% low and 37% (76 cases); Tauc gap 13% low and 23% (31 cases, and 1 with no value). Over amorphous materials of all sorts, they were 1% high and 2% for 50 bond lengths, and 1% high and 13% for 53 coordination numbers. No formation energy or thermal conductivity was compared.", "properties": {"density": {"bar": "met", "least_change_taken_as_resolved": "12%"}, "Young's modulus": {"bar": "missed, with an error in a change of 21% (23% among films), against a bar of 11% and 64% for predicting no change", "least_change_taken_as_resolved": "26%"}, "refractive index": {"bar": "missed, with an error in a change of 4.1% among films, against a bar of 3.5% and 19% for predicting no change", "least_change_taken_as_resolved": "7%"}, "dielectric constant κ": {"bar": "missed, with an error in a change of 37% (45% among films), against a bar of 15% and 90% for predicting no change", "least_change_taken_as_resolved": "57%"}, "mean bond length": {"bar": "missed, with an error in a change of 2.7% among films, against a bar of 2% and 22% for predicting no change", "least_change_taken_as_resolved": "4%"}, "mean coordination number": {"bar": "missed, with an error in a change of 13% (15% among films), against a bar of 10% and 69% for predicting no change", "least_change_taken_as_resolved": "17%"}}}, "atoms_in_the_cell": {"O": 56, "Sn": 3, "Zn": 28, "Zr": 11}, "density_g_per_cm3": 5.512, "youngs_modulus_gpa": 99.57, "mean_coordination": 4.905, "mean_bond_length_angstrom": 2.036, "formation_energy_ev_per_atom": -2.255, "bulk_modulus_gpa": 103.829, "shear_modulus_gpa": 37.148, "failures": [], "structure_from_the_learned_potential": {"cubic_cell_side_angstrom": 10.755, "positions_angstrom": {"O": [[2.039, 0.846, 5.834], [3.79, 2.627, 3.541], [7.785, 6.052, 4.809], [5.935, 0.292, 3.624], [10.079, 2.388, 4.214], [1.274, 4.494, 8.954], [3.24, 10.005, 3.448], [7.298, 3.153, 4.024], [4.466, 0.294, 0.401], [3.681, 3.664, 0.475], [6.125, 2.527, 1.45], [1.564, 4.434, 3.749], [7.568, 7.408, 10.09], [3.098, 6.712, 3.779], [7.12, 3.425, 6.921], [5.842, 8.594, 5.398], [4.881, 4.855, 5.821], [5.058, 0.614, 7.039], [7.445, 4.847, 1.596], [1.77, 6.281, 6.646], [7.171, 1.315, 9.417], [4.507, 8.692, 8.717], [3.011, 8.73, 6.232], [3.097, 8.784, 1.047], [0.599, 7.888, 1.85], [9.104, 1.815, 1.086], [10.598, 1.747, 9.178], [9.715, 5.618, 1.546], [1.656, 1.171, 2.478], [2.177, 6.108, 0.831], [7.053, 10.058, 1.251], [10.024, 4.091, 6.318], [9.615, 9.715, 9.965], [3.775, 5.902, 8.649], [10.547, 6.525, 4.022], [8.64, 9.258, 4.735], [5.029, 4.916, 2.955], [2.545, 3.336, 5.982], [5.33, 8.348, 2.7], [2.458, 0.389, 8.6], [6.488, 4.666, 9.838], [0.827, 3.582, 1.312], [1.778, 8.404, 9.207], [8.243, 1.085, 6.415], [9.304, 4.078, 9.602], [5.231, 6.613, 0.565], [4.142, 3.227, 8.117], [6.258, 6.448, 7.679], [8.076, 7.921, 2.501], [0.891, 9.02, 4.325], [10.23, 10.213, 2.312], [1.455, 10.491, 0.147], [9.329, 6.781, 7.275], [7.575, 9.047, 7.527], [10.074, 6.706, 9.812], [10.634, 9.738, 7.403]], "Sn": [[0.471, 10.654, 9.135], [2.906, 7.523, 7.796], [8.604, 2.804, 5.56]], "Zn": [[0.914, 7.44, 10.694], [8.9, 10.537, 0.901], [1.336, 9.846, 6.025], [5.597, 9.489, 7.168], [6.284, 0.938, 0.273], [2.774, 4.97, 10.141], [8.777, 2.161, 9.772], [5.649, 2.128, 3.328], [2.616, 2.683, 1.706], [1.544, 7.183, 4.921], [7.223, 7.32, 6.288], [6.733, 1.475, 7.6], [10.35, 5.23, 8.186], [9.634, 5.876, 5.596], [4.015, 8.439, 4.494], [7.958, 2.943, 2.107], [8.284, 6.008, 2.921], [3.802, 7.105, 1.864], [0.782, 3.216, 5.176], [6.33, 4.844, 4.504], [6.646, 8.107, 1.047], [8.937, 10.104, 6.438], [2.49, 4.56, 7.449], [10.606, 1.926, 2.366], [0.414, 3.28, 10.224], [4.702, 10.213, 2.136], [2.799, 1.053, 4.119], [5.58, 7.053, 9.414]], "Zr": [[8.459, 5.525, 10.634], [9.919, 8.478, 3.322], [3.522, 4.588, 4.338], [3.342, 1.593, 7.217], [8.957, 8.175, 8.772], [6.823, 9.321, 3.729], [5.716, 4.533, 7.813], [0.806, 5.551, 2.237], [1.591, 9.814, 2.143], [5.459, 4.47, 0.918], [3.32, 9.851, 10.104]]}}, "structure_relaxed_by_dft": {"cubic_cell_side_angstrom": 10.718, "positions_angstrom": {"O": [[1.965, 0.885, 5.823], [3.781, 2.615, 3.532], [7.776, 6.016, 4.79], [5.942, 0.286, 3.657], [10.031, 2.37, 4.193], [1.277, 4.466, 8.913], [3.243, 9.98, 3.445], [7.274, 3.158, 4.009], [4.422, 0.349, 0.437], [3.671, 3.626, 0.454], [6.106, 2.512, 1.458], [1.545, 4.387, 3.739], [7.545, 7.384, 10.051], [3.057, 6.665, 3.765], [7.094, 3.412, 6.898], [5.821, 8.531, 5.391], [4.854, 4.842, 5.81], [5.029, 0.618, 6.984], [7.424, 4.821, 1.58], [1.729, 6.276, 6.655], [7.135, 1.287, 9.368], [4.487, 8.683, 8.695], [2.987, 8.708, 6.198], [3.091, 8.754, 1.043], [0.601, 7.863, 1.833], [9.062, 1.807, 1.064], [10.555, 1.725, 9.117], [9.688, 5.598, 1.529], [1.639, 1.16, 2.479], [2.189, 6.085, 0.833], [6.992, 10.01, 1.259], [10.013, 4.07, 6.309], [9.586, 9.679, 9.95], [3.766, 5.902, 8.615], [10.529, 6.497, 3.996], [8.609, 9.164, 4.747], [5.005, 4.913, 2.936], [2.563, 3.333, 5.961], [5.298, 8.303, 2.713], [2.452, 0.388, 8.563], [6.472, 4.635, 9.799], [0.827, 3.562, 1.297], [1.753, 8.417, 9.176], [8.222, 1.086, 6.378], [9.271, 4.056, 9.547], [5.226, 6.584, 0.559], [4.119, 3.225, 8.113], [6.242, 6.438, 7.653], [8.045, 7.879, 2.487], [0.893, 9.005, 4.291], [10.174, 10.184, 2.31], [1.459, 10.479, 0.159], [9.279, 6.774, 7.222], [7.545, 9.035, 7.514], [10.053, 6.671, 9.754], [10.589, 9.675, 7.389]], "Sn": [[0.478, 10.601, 9.112], [2.884, 7.523, 7.777], [8.574, 2.813, 5.541]], "Zn": [[0.917, 7.421, 10.652], [8.844, 10.502, 0.899], [1.306, 9.825, 6.0], [5.583, 9.46, 7.142], [6.256, 0.942, 0.272], [2.768, 4.946, 10.098], [8.735, 2.158, 9.701], [5.637, 2.116, 3.344], [2.618, 2.641, 1.686], [1.531, 7.175, 4.923], [7.245, 7.297, 6.268], [6.701, 1.469, 7.551], [10.329, 5.213, 8.139], [9.632, 5.851, 5.566], [4.004, 8.393, 4.474], [7.941, 2.937, 2.106], [8.267, 5.964, 2.909], [3.794, 7.075, 1.855], [0.794, 3.151, 5.167], [6.292, 4.857, 4.483], [6.612, 8.061, 1.04], [8.917, 10.077, 6.413], [2.508, 4.561, 7.425], [10.562, 1.91, 2.342], [0.409, 3.252, 10.174], [4.714, 10.2, 2.149], [2.772, 1.054, 4.118], [5.553, 7.046, 9.379]], "Zr": [[8.428, 5.504, 10.581], [9.879, 8.438, 3.293], [3.496, 4.57, 4.325], [3.322, 1.607, 7.188], [8.936, 8.161, 8.735], [6.803, 9.264, 3.733], [5.696, 4.53, 7.792], [0.815, 5.518, 2.226], [1.594, 9.773, 2.153], [5.442, 4.44, 0.912], [3.321, 9.849, 10.081]]}}, "run_times": ["melt and quench on the learned potential PET-MAD-S 1.6 (with VASP's single points, to correct its pressure), 6 runs (98 to 101 atoms): 3,024 to 4,443 s each on 16 vCPUs (AMD EPYC).", "r²SCAN+rVV10 relaxation in VASP, 6 runs (98 to 101 atoms): 624 to 3,582 s each on 16 vCPUs (AMD EPYC, Intel Xeon).", "r²SCAN response to a field in VASP, 4 runs (98 to 101 atoms): 2,112 to 2,938 s each on 16 vCPUs (AMD EPYC).", "r²SCAN+rVV10 force constants in VASP, 4 runs (98 to 101 atoms): 2,202 to 6,238 s each on 16 vCPUs (AMD EPYC).", "r²SCAN+rVV10 elastic constants in VASP, 6 runs (98 to 101 atoms): 2,289 to 4,253 s each on 16 vCPUs (AMD EPYC, Intel Xeon).", "HSE06 levels in VASP, 4 runs (98 to 101 atoms): 261 to 413 s each on 16 vCPUs (AMD EPYC).", "r²SCAN optical spectrum in VASP, 4 runs (98 to 101 atoms): 1,510 to 4,712 s each on 16 vCPUs (AMD EPYC, Intel Xeon)."]}